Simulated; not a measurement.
{"formula": "Sr2Zn2Al", "space_group": "C2/m", "property": "electric field gradients and quadrupole couplings", "method": {"name": "r²SCAN", "program": "dft", "known_error": "In our tests on 74 crystals, none a known magnet or with a U, 83 quadrupole couplings lay typically 10% from the measured ones, but small ones can be far off, and in four salts with nearly degenerate d orbitals Fe's Mössbauer splittings were mostly 1.6 to 3 times too large."}, "notes": ["The gradients are for atoms at rest. Vzz is the tensor's principal value of largest size. A coupling is the size of eQVzz/h, for the isotope's tabulated quadrupole moment Q (Stone, IAEA, INDC(NDS)-0833, 2021). A site's number counts its element's sites in the structure's order.", "The gradients are those of the magnetic state, whose order, uneven filling of the orbitals or slight distortion can give a site a gradient or an asymmetry that the structure's symmetry forbids. Where it makes a site's atoms differ, the largest is given. An NQR line leaves out the hyperfine field of that order, which would split it."], "caution": "Some of these results are doubtful; see the notes after them.", "values": {"sites": {"Sr1": {"Vzz_1e21_V_per_m2": 2.71, "asymmetry": 0.13, "isotope": "87Sr", "quadrupole_coupling_size_MHz": 20.0, "highest_NQR_line_MHz": 3.33}, "Sr2": {"Vzz_1e21_V_per_m2": 3.13, "asymmetry": 0.28, "isotope": "87Sr", "quadrupole_coupling_size_MHz": 23.1, "highest_NQR_line_MHz": 3.82}, "Zn1": {"Vzz_1e21_V_per_m2": -3.63, "asymmetry": 0.2, "isotope": "67Zn", "quadrupole_coupling_size_MHz": 10.7, "highest_NQR_line_MHz": 3.18}, "Zn2": {"Vzz_1e21_V_per_m2": -5.57, "asymmetry": 0.46, "isotope": "67Zn", "quadrupole_coupling_size_MHz": 16.4, "highest_NQR_line_MHz": 4.75}, "Al": {"Vzz_1e21_V_per_m2": 1.28, "asymmetry": 0.0, "Vzz_axis": "towards a neighbouring Zn", "isotope": "27Al", "quadrupole_coupling_size_MHz": 4.53, "highest_NQR_line_MHz": 1.36}}}, "structure": {"cell": {"a": 11.48, "b": 4.665, "c": 11.512, "beta": 118.4}, "sites": [["Sr", "4i", 0.0145, 0, 0.3396], ["Sr", "4i", 0.202, 0, 0.1137], ["Zn", "4i", 0.3495, 0, 0.4408], ["Zn", "4i", 0.4933, 0, 0.8847], ["Al", "4i", 0.274, 0, 0.6474]], "relaxed_in": "r²SCAN", "starting_structure": "a calculated one from the Alexandria database"}, "ground_state": {"method": "r²SCAN", "program": "dft", "energy_above_hull_meV_per_atom": 17, "magnetic_order": "ferromagnetic", "kind_of_order_is_decided_in_this_method": false}, "notes_on_the_results": {"notes": ["By Löwdin's projections, Al's p orbital along the axis of Vzz holds 0.92 electrons, and the two across it 1.00 each on average. These counts move charge from anions to cations, so they compare only between sites with like neighbours, and to about 0.03 electron. In our tests an imbalance of under 0.2 electron followed the gradient poorly.", "At Sr1, Sr2, Zn1 and Zn2, a coarser mesh of k-points may change the gradient by up to a quarter, or by 0.04 × 10²¹ V/m² where it is small.", "The remaining notes are on the crystal's structure and ground state.", "The crystal lies 17 meV per atom above another structure of this formula, one from Alexandria in space group Immm.", "The magnetic order is undecided, since a rougher run with opposed spins, which are slight within the atomic spheres, ended near or below parallel spins and wasn't followed up. DFT often gives a metal weak moments that the real one lacks, so this one's may not be real."]}, "run_times": {"this_property": ["r²SCAN single point with electric field gradients, 2 runs (10 atoms, spin-polarised): 82 s (800 k-points) and 2.5 min (1,512 k-points) on 16 vCPUs (AMD EPYC).", "r²SCAN single point (10 atoms, 450 k-points, spin-polarised): 79 s on 16 vCPUs (AMD EPYC).", "Together these used 83 vCPU-minutes."]}}